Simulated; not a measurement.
{"title": "SF₆ breaking its S–F bond, on bare α-Al₂O₃(0001)", "sort": "an etchant's dissociation", "process": "chemical etching, by neutral molecules or atoms in a vacuum, with no ions, light or solvent", "equation": "the surface + SF₆(g) → 3 F (each on 1 Al) + SF₃ (near the surface, with no covalent bond to it), where the SF₃ is held as a cation, with a Bader charge of +0.8", "notation": "A star marks an atom that is bound to the rest of the solid, a dot a dangling bond, and (g) one molecule or atom in the gas.", "surface": "bare α-Al₂O₃(0001).", "molecules": ["SF₆, sulfur hexafluoride"], "series": [{"series": "A molecule breaks one of its bonds on a bare surface (the surface: bare α-Al₂O₃(0001))", "what_changes": "the etchant", "here": "SF₆"}, {"series": "A molecule breaks one of its bonds on a bare surface (the etchant: SF₆)", "what_changes": "the surface and its site", "here": "bare α-Al₂O₃(0001)"}], "method": {"slab": "The slab was cut from the bulk crystal, with 4 Al–O₃–Al layers, of which the lowest is held. Its back is bare and relaxed. For this record DFT relaxed all but the 35 held atoms of the slab's 140 (Al₅₆O₈₄), in a periodic cell of 12.58 by 12.58 Å at 120° (1.37 nm²) that is 25 Å high.", "dft": "Plane-wave PAW DFT, with a cutoff of 570 eV (around which the plane waves fade out), the Γ point alone, Gaussian smearing of 0.01 eV and a dipole correction. Each gas is one molecule in a box, at the same cutoff. Structures were converged on r²SCAN+rVV10's own forces, to 0.03 eV/Å unless a doubt says otherwise, by our optimiser, in which a learned potential only chooses the next point. Each energy is then a single point with a search for lower electronic states, magnetic ones included. The values in HSE06-D3(BJ), rev-vdW-DF2 and RPBE are such single points on r²SCAN+rVV10's structures, and not those methods' own minima or saddles. RPBE has no dispersion term, so can put a state that dispersion binds, as it does a large adsorbed molecule, far too high.", "search": "Paths were searched with the potential PET-MAD (PET-MAD-S 1.6, learned from r²SCAN without spin), with D3(BJ) added. From 2 choices of reacting atoms it relaxed 100 poses with the bonds half made, tried to climb from 6 of them to saddles, and drove the bonds from 10 other starts, and found 5 paths, repeats included. One of the lowest paths was then tried in DFT. Each saddle has a negative curvature in DFT, and was followed down on both sides. A lower path, or another reaction altogether, may exist. Any barrier between the gas and the path's start wasn't searched for in DFT. Beside those counts, a second search from 23 new starts, with another learned potential, offered DFT no further path. The lowest product was sought from poses of the whole gas, and then by 603 relaxations in another learned potential, with the fragments set down at random sites or as in like cases' products. DFT relaxed 2 of the forms that those searches gave, and 1 more, built by rule from this or like cases' products. The times that are listed leave out those searches' runs on the potentials.", "zero_point_terms": "They are harmonic, from the vibrations of 15 atoms at and around the reacting bonds, with all the others held.", "warnings": "The optimiser's points go through the program's interface for dynamics, which can warn of a trajectory's energy whenever the search jumps to an unrelated structure. A real change of electronic state at a given structure shows against its single point, and is then listed as a doubt."}, "known_errors": ["This sort of step hasn't been checked against measurements. Where 17 saddles from the same search were set against experiments, mostly for small molecules on silicon and metals, r²SCAN+rVV10's energy from the gas was off by 0.38 eV on average (70% of their mean size), and too low in 16.", "In a random 44 steps with a whole barrier, a harder search from another seed moved that by a mean 0.04 eV (3%), and lowered no highest saddle by over 0.05 eV, but in two it found only a barrier 0.3 or 0.5 eV (5 or 48%) higher. Of eight with a partial or stray path, it lowered one by 1.05 eV (75% of those barriers' mean). Of 11 with no barrier, it gave a saddle in one. ", "Energies are electronic ones, extrapolated to no smearing, with no zero-point, thermal or entropy terms and no spin–orbit coupling. They hold for this slab and coverage, and the slab's size wasn't varied for this case.", "The usual search tries only some starts, at nearby pairs of sites, so for a dissociation it can miss a much easier route, such as an attack from another side or by a farther atom."], "doubts": ["Some of these results are doubtful; see the notes after them."], "reacting_bonds": {"mechanism_searched": "One S–F bond parts. The halves were drawn towards open atoms of the surface, but are free to end anywhere, or to part further.", "site_and_mechanism": "with F drawn to Al and S to O", "bonds_to_break": ["F142–S141"], "pairs_that_the_search_drew_together": ["Al134–F142", "O118–S141"]}, "outcome": "One saddle was found on the path. The lowest product found with no other bond of the gas parted, no halogen in an anion's site and no new bond between anions is F (on 1 Al) + SF₅ (on 1 Al and 1 O). DFT also met a lower product, in which F142 has taken O118's site, for a reaction energy of -2.47 eV in r²SCAN+rVV10.", "values": [{"quantity": "barrier", "definition": "The energy of the saddle less that of the path's start.", "eV": {"r²SCAN+rVV10": 0.96, "HSE06-D3(BJ)": 1.64, "rev-vdW-DF2": 0.45, "RPBE": 0.18}, "agreement": "The slab's 3 methods with dispersion span 1.19 eV, or 124% of r²SCAN+rVV10's value.", "zero_point_term_to_add_eV": {"r²SCAN+rVV10": -0.16}}, {"quantity": "saddle's energy from the gas", "definition": "The energy of the saddle less that of the reactants apart. It's negative where the saddle lies below the gas's level.", "eV": {"r²SCAN+rVV10": 0.5, "HSE06-D3(BJ)": 1.22, "rev-vdW-DF2": 0.13, "RPBE": 0.35}, "agreement": "The slab's 3 methods with dispersion agree on the sign, and span 1.09 eV, or 218% of r²SCAN+rVV10's value. RPBE, without dispersion, has the same sign as r²SCAN+rVV10.", "zero_point_term_to_add_eV": {"r²SCAN+rVV10": -0.14}}, {"quantity": "reverse barrier", "definition": "The energy of the saddle less that of the path's end.", "eV": {"r²SCAN+rVV10": 3.12, "HSE06-D3(BJ)": 2.59, "rev-vdW-DF2": 3.32, "RPBE": 3.14}, "agreement": "The slab's 3 methods with dispersion span 0.73 eV, or 23% of r²SCAN+rVV10's value.", "zero_point_term_to_add_eV": {"r²SCAN+rVV10": 0.01}}, {"quantity": "largest rise", "definition": "Each method's own largest rise from one state to a later one, between the reactants and the products, among the states that it calculated. In r²SCAN+rVV10 it's from the path's start to the saddle.", "eV": {"r²SCAN+rVV10": 0.96, "HSE06-D3(BJ)": 1.64, "rev-vdW-DF2": 0.45, "RPBE": 0.35}, "agreement": "The slab's 3 methods with dispersion span 1.19 eV, or 124% of r²SCAN+rVV10's value.", "zero_point_term_to_add_eV": {"r²SCAN+rVV10": -0.16}}, {"quantity": "adsorption energy", "definition": "The energy of the path's start less that of the reactants apart. It's negative where the gas binds, before it reacts. Only places near the reacting sites were searched.", "eV": {"r²SCAN+rVV10": -0.46, "HSE06-D3(BJ)": -0.42, "rev-vdW-DF2": -0.31, "RPBE": 0.17}, "agreement": "The slab's 3 methods with dispersion agree on the sign, and span 0.15 eV, or 33% of r²SCAN+rVV10's value. RPBE, without dispersion, has the opposite sign to r²SCAN+rVV10.", "zero_point_term_to_add_eV": {"r²SCAN+rVV10": 0.02}}, {"quantity": "reaction energy", "definition": "The energy of the path's end less that of the reactants apart. It's negative where the step releases energy. The product is the minimum in which this path ends, and may not be the lowest.", "eV": {"r²SCAN+rVV10": -2.62, "HSE06-D3(BJ)": -1.37, "rev-vdW-DF2": -3.19, "RPBE": -2.79}, "agreement": "The slab's 3 methods with dispersion agree on the sign, and span 1.82 eV, or 69% of r²SCAN+rVV10's value. RPBE, without dispersion, has the same sign as r²SCAN+rVV10.", "zero_point_term_to_add_eV": {"r²SCAN+rVV10": -0.15}}, {"quantity": "reaction energy to the lowest product found, with no further reaction", "definition": "The energy of the same bond's splitting, to the lowest product of a separate search over sites and conformers, which a learned potential proposed and DFT relaxed. No path to that product was calculated. This case's series take this value. In it S141 is bonded to F144, O128, F145, F143, F147 and F146; F142 is bonded to Al136. The lowest product also has O88–Al137 formed, and Al100–O128 parted, which its energy includes. The path's own product is lower, but has reacted further.", "eV": {"r²SCAN+rVV10": -1.33, "HSE06-D3(BJ)": -1.19, "rev-vdW-DF2": -1.21, "RPBE": -0.48}, "agreement": "The slab's 3 methods with dispersion agree on the sign, and span 0.14 eV, or 11% of r²SCAN+rVV10's value. RPBE, without dispersion, has the same sign as r²SCAN+rVV10."}], "rate_constants": {"about": "log₁₀ of rates in s⁻¹ over one saddle at one site, by harmonic transition-state theory. Each takes its method's energies, and r²SCAN+rVV10's quantum vibrations of the atoms that the zero-point terms cover, with those under 50 cm⁻¹ raised to that. The spread is that of the methods with dispersion. It isn't the whole error, since tunnelling, other paths, anharmonic motion and the other atoms' entropy are left out. None is given where a barrier is too low for the theory, or from a molecule that the method binds by under 3kT. They haven't been checked against measurements, and aren't rates of growth or etching.", "tables": [{"of": "From the gas over the saddle. It's for a free site and an ideal gas at 1 Torr, and holds while adsorbed molecules mostly desorb again. None is given where they would mostly fill the site.", "rates": [{"celsius": 25, "log10_per_second": {"r²SCAN+rVV10": -4.0, "HSE06-D3(BJ)": -16.2, "rev-vdW-DF2": 2.1, "RPBE": -1.5}, "spread_in_decades": 18.3}, {"celsius": 250, "log10_per_second": {"r²SCAN+rVV10": -0.5, "HSE06-D3(BJ)": -7.5, "rev-vdW-DF2": 3.0, "RPBE": 0.9}, "spread_in_decades": 10.5}, {"celsius": 600, "log10_per_second": {"r²SCAN+rVV10": 1.6, "HSE06-D3(BJ)": -2.6, "rev-vdW-DF2": 3.7, "RPBE": 2.4}, "spread_in_decades": 6.3}]}, {"of": "From the path's start over the saddle. The molecule can desorb instead, so this doesn't rank gases by how readily they react.", "rates": [{"celsius": 25, "log10_per_second": {"r²SCAN+rVV10": -0.3, "HSE06-D3(BJ)": -11.7, "rev-vdW-DF2": 8.4, "RPBE": null}, "spread_in_decades": 20.1}, {"celsius": 250, "log10_per_second": {"r²SCAN+rVV10": 6.1, "HSE06-D3(BJ)": -0.5, "rev-vdW-DF2": 11.0, "RPBE": null}, "spread_in_decades": 11.5}, {"celsius": 600, "log10_per_second": {"r²SCAN+rVV10": 9.6, "HSE06-D3(BJ)": 5.6, "rev-vdW-DF2": null, "RPBE": null}}]}, {"of": "Backwards from the path's end over the saddle.", "rates": [{"celsius": 25, "log10_per_second": {"r²SCAN+rVV10": -40.0, "HSE06-D3(BJ)": -31.1, "rev-vdW-DF2": -43.4, "RPBE": -40.4}, "spread_in_decades": 12.3}, {"celsius": 250, "log10_per_second": {"r²SCAN+rVV10": -17.2, "HSE06-D3(BJ)": -12.2, "rev-vdW-DF2": -19.2, "RPBE": -17.5}, "spread_in_decades": 7.0}, {"celsius": 600, "log10_per_second": {"r²SCAN+rVV10": -5.2, "HSE06-D3(BJ)": -2.1, "rev-vdW-DF2": -6.4, "RPBE": -5.3}, "spread_in_decades": 4.3}]}]}, "notes": ["The first search's path had its top at +0.50 eV from the reactants apart in r²SCAN+rVV10, and a saddle at which none of the step's bonds was clearly changing. So the search was repeated from another seed. That gave a path whose saddles and end reach +0.53 eV, and whose end, which may be no minimum or may have reacted further, lies at -2.62 eV. It was less sound or not clearly better, so this record gives the first. The first's end lies at -2.62 eV."], "states": {"about": "All of these are r²SCAN+rVV10's, unless a key names another method. An atom's number is its place in the cell, and a bonded neighbour is any atom within about 1.3 times the sum of the covalent radii, which at a saddle can be a mere contact. Energies count from the surface before the step, with any arriving gas far away. An imaginary wavenumber is from DFT's curvature along a direction that the optimiser's model gave, so its size is a lower limit. Atoms' moments are Hirshfeld's. A slab's gap and edges are those of the whole thin slab at its k-points, surface states and underside included, so they aren't the material's own. Where a molecule has no bound empty level, its LUMO is a state of its box. The dipole is the whole cell's, and is positive where its positive end is on top.", "in_order": [{"state": "the surface before the step", "is": "a minimum", "bonded_neighbours_Å": {"O118": "Al139 1.69, Al107 1.80, Al104 1.89", "Al134": "O132 1.69, O113 1.69, O121 1.69"}, "bader_charges_e": {"O118": -1.71, "Al134": 2.55}, "gap_eV": {"r²SCAN+rVV10": 5.37, "HSE06-D3(BJ)": 6.18}, "band_edges_from_the_vacuum_eV": {"r²SCAN+rVV10": {"highest_filled": -6.65, "lowest_empty": -1.28}, "HSE06-D3(BJ)": {"highest_filled": -7.37, "lowest_empty": -1.19}}, "dipole_e_Å": 0.01}, {"state": "the arriving gas", "is": "a molecule of SF₆", "lengths_Å": {"F142–S141": 1.57}, "bonded_neighbours_Å": {"S141": "F143 1.57, F147 1.57, F145 1.57, F146 1.57, F142 1.57, F144 1.57", "F142": "S141 1.57"}, "bader_charges_e": {"S141": 4.15, "F142": -0.69}, "homo_lumo_gap_eV": {"r²SCAN+rVV10": 8.23, "HSE06-D3(BJ)": 10.01}}, {"state": "the path's start", "is": "a minimum", "energy_eV": -0.46, "lengths_Å": {"F142–S141": 1.67, "Al134–F142": 2.03, "O118–S141": 3.95}, "bonded_neighbours_Å": {"O118": "Al139 1.69, Al107 1.80, Al104 1.89", "Al134": "O113 1.70, O121 1.70, O132 1.70, F142 2.03", "S141": "F146 1.55, F145 1.56, F147 1.56, F144 1.57, F143 1.57, F142 1.67", "F142": "S141 1.67, Al134 2.03"}, "bader_charges_e": {"O118": -1.71, "Al134": 2.58, "S141": 4.12, "F142": -0.72, "sum over the atoms from the gas": -0.03}, "gap_eV": {"r²SCAN+rVV10": 2.92, "HSE06-D3(BJ)": 4.18}, "dipole_e_Å": 0.36}, {"state": "the saddle", "is": "a saddle", "energy_eV": 0.5, "lengths_Å": {"F142–S141": 2.43, "Al134–F142": 1.69, "O118–S141": 3.9}, "imaginary_wavenumber_per_cm": 27, "bonded_neighbours_Å": {"O118": "Al139 1.69, Al107 1.80, Al104 1.88", "Al134": "F142 1.69, O121 1.73, O113 1.74, O132 1.78", "S141": "F147 1.55, F144 1.61, F143 1.61, F146 1.62, F145 1.63", "F142": "Al134 1.69"}, "bader_charges_e": {"O118": -1.69, "Al134": 2.6, "S141": 3.32, "F142": -0.83, "sum over the atoms from the gas": -0.78}, "moments_muB": {"cell": 0.0, "S141": 0.37, "O132": -0.31, "O85": -0.13, "F143": 0.11}, "gap_eV": {"r²SCAN+rVV10": 0.07, "HSE06-D3(BJ)": 0.31}, "dipole_e_Å": -0.32}, {"state": "the path's end", "is": "a minimum", "energy_eV": -2.62, "lengths_Å": {"F142–S141": 2.45, "Al134–F142": 1.71, "O118–S141": 3.57}, "bonded_neighbours_Å": {"O118": "Al139 1.78, Al107 1.82, Al104 1.90", "Al134": "F142 1.71, O121 1.73, O113 1.74, O132 1.78", "S141": "F143 1.54, F144 1.54, F147 1.54", "F142": "Al134 1.71"}, "bader_charges_e": {"O118": -1.45, "Al134": 2.59, "S141": 2.82, "F142": -0.85, "sum over the atoms from the gas": -1.76}, "moments_muB": {"cell": -2.0, "O125": -0.32, "O132": -0.32, "O118": -0.31, "O82": -0.15}, "gap_eV": {"r²SCAN+rVV10": 0.2, "HSE06-D3(BJ)": 0.8}, "dipole_e_Å": -0.11, "other_bonds_since_the_reactants": "Al138–F146 and Al139–F145 formed, and S141–F145 and S141–F146 parted"}]}, "structures": {"about": "Positions in Å of the reacting groups and the atoms that hold them, with the vacuum along +z. The minima and saddles are r²SCAN+rVV10's. The slab is periodic in its plane, so two bonded atoms may be printed a cell apart.", "the path's start": "Al104 -1.78 2.08 11.47; Al107 -0.89 4.66 11.75; O113 2.46 2.01 12.62; O118 -2.01 3.56 12.63; O121 0.63 4.23 12.61; O132 -0.38 1.54 12.60; Al134 0.90 2.59 12.95; Al138 -2.69 -0.52 12.73; Al139 -3.59 4.15 12.71; S141 -0.27 2.98 16.13; F142 0.87 2.59 14.98; F143 0.85 3.77 16.88; F144 0.15 1.68 16.90; F145 -0.63 4.25 15.32; F146 -1.33 2.16 15.33; F147 -1.31 3.33 17.24", "the saddle": "Al104 -1.77 2.09 11.41; Al107 -0.87 4.65 11.75; O113 2.43 2.02 12.60; O118 -2.00 3.54 12.59; O121 0.64 4.20 12.58; O132 -0.31 1.58 12.51; Al134 0.93 2.63 13.24; Al138 -2.69 -0.53 12.78; Al139 -3.57 4.14 12.81; S141 -1.19 2.79 16.33; F142 0.79 2.58 14.93; F143 -0.29 3.72 17.28; F144 -0.64 1.48 17.07; F145 -1.69 4.11 15.52; F146 -2.03 1.86 15.30; F147 -2.40 2.89 17.30", "the path's end": "Al104 -1.80 2.08 11.28; Al107 -0.86 4.65 11.73; O113 2.41 2.03 12.64; O118 -2.10 3.53 12.46; O121 0.62 4.20 12.59; O132 -0.38 1.60 12.46; Al134 0.89 2.61 13.22; Al138 -2.67 -0.52 13.22; Al139 -3.60 4.13 13.22; S141 -1.79 2.08 15.71; F142 0.47 2.49 14.87; F143 -1.36 3.32 16.51; F144 -0.94 1.08 16.51; F145 -3.29 3.83 14.87; F146 -2.56 -0.10 14.87; F147 -3.09 1.84 16.51"}, "notes_on_the_results": {"doubts": ["By the path's end, S141–F145 and S141–F146 parted too. The search didn't ask for that, and the energies include it.", "The total spin changes between the saddle and the path's end. The crossing between the spin states wasn't calculated, and may lie higher or slow the step.", "At the saddle none of the step's own bonds is clearly forming or breaking: each is either well beyond a bond's length or little changed by the unstable mode, in which F143 moves most. So it's either a very loose saddle or that of another motion on the way, such as a group's turning. Values that rest on it are this path's, and a better path may lie lower."]}, "run_times": ["search for the step's paths with the learned potential PET-MAD and D3(BJ), 2 runs (147 atoms): 5,806 to 7,286 s each on 16 vCPUs (AMD EPYC).", "starts for a second search with the learned potential PET-MAD and D3(BJ), 2 runs (147 atoms): 494 to 761 s each on 8 vCPUs (AMD EPYC).", "searches for saddles and their ends with a learned potential, and not DFT, 2 runs (147 atoms): 165 to 166 s each on one shared H100.", "r²SCAN+rVV10 relaxation, with the learned potential PET-MAD choosing the steps, 11 runs (140 to 147 atoms): 57 to 710 s each on 16 vCPUs (AMD EPYC, AMD EPYC 9755, Intel Xeon, Intel Xeon 6975P-C).", "r²SCAN+rVV10 single point, with a search for lower electronic states, 20 runs (140 to 147 atoms): 48 to 1,028 s each on 16 vCPUs (AMD EPYC, AMD EPYC 9755, Intel Xeon, Intel Xeon 6975P-C).", "r²SCAN+rVV10 relaxation of a molecule in the DFT code, with the learned potential PET-MAD choosing the steps (7 atoms): 19 s on 8 vCPUs (AMD EPYC).", "r²SCAN+rVV10 single point of a molecule in the DFT code, with a search for lower electronic states (7 atoms): 17 s on 8 vCPUs (AMD EPYC).", "r²SCAN+rVV10 search for saddles and their ends in the DFT code, with the learned potential PET-MAD choosing the steps, 4 runs (147 atoms): 1,418 to 30,773 s each on 16 vCPUs (AMD EPYC, Intel Xeon).", "rev-vdW-DF2 single point, with a search for lower electronic states, 2 runs (140 to 147 atoms): 41 to 81 s each on 16 vCPUs (AMD EPYC, AMD EPYC 9755).", "RPBE single point, with a search for lower electronic states, 2 runs (140 to 147 atoms): 31 to 53 s each on 16 vCPUs (AMD EPYC, AMD EPYC 9755).", "HSE06-D3(BJ) single point, with a search for lower electronic states (147 atoms): 17 s on one H100.", "ωB97M-V single point, with a search for lower electronic states (147 atoms): 26 s on one H100.", "rev-vdW-DF2 single point of a molecule in the DFT code, with a search for lower electronic states (7 atoms): 13 s on 8 vCPUs (AMD EPYC).", "RPBE single point of a molecule in the DFT code, with a search for lower electronic states (7 atoms): 8 s on 8 vCPUs (AMD EPYC).", "HSE06-D3(BJ) single point of a molecule in the DFT code, with a search for lower electronic states (7 atoms): 31 s on 8 vCPUs (AMD EPYC).", "HSE06-D3(BJ) single point, with a search for lower electronic states (140 atoms): 12 s on one H200.", "rev-vdW-DF2 single points on 3 structures in the DFT code, with a search for lower electronic states, 2 runs (147 atoms): 663 to 3,492 s each on 16 vCPUs (AMD EPYC, Intel Xeon).", "RPBE single points on 3 structures in the DFT code, with a search for lower electronic states, 2 runs (147 atoms): 275 to 2,933 s each on 16 vCPUs (AMD EPYC, Intel Xeon).", "HSE06-D3(BJ) single points on 3 structures in the DFT code, with a search for lower electronic states (147 atoms): 2,409 s on 16 vCPUs (Intel Xeon).", "r²SCAN+rVV10 force constants by finite differences in the DFT code, 7 runs (140 to 147 atoms): 613 to 6,208 s each on 16 vCPUs (Intel Xeon).", "r²SCAN+rVV10 force constants by finite differences in the DFT code (7 atoms): 94 s on 8 vCPUs (AMD EPYC).", "HSE06-D3(BJ) single points on 3 structures in the DFT code, with a search for lower electronic states (147 atoms): 93 s on one H100."]}